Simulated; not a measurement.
{"material": "amorphous SiO₂/largely crystalline HfO₂ with an oxide layer of 50% Mg and 50% Sm", "family": "dipole layers between amorphous silica and largely crystalline hafnia", "design": {"dopant": "Mg", "codopant": "Sm", "share": 50}, "added_cations_1e14_per_cm2": {"Mg": 3.63, "Sm": 3.63}, "method": "Learned potentials made this structure. NEP89 quenched the two films, and PET-MAD relaxed them, and then, with every mass set to 25 u, melted the middle of the stack at 5000 K, held it at 3200 K for 4.5 ps, cooled it to 1400 K in 9 ps and then to 100 K, and relaxed it. r²SCAN in our DFT code at 500 eV (PAW, Γ point, dipole correction) then relaxed it for up to 12 steps, towards 0.12 eV/Å. Atoms tagged 0 stayed where the potentials put them, and those tagged 2 moved as one body. The undoped stacks' and crystalline oxides' values were calculated beforehand in our DFT code, with the same PAW files. A threshold shift is the vacuum step of a blank, which is the same stack with a layer of HfO₂, less this stack's. The learned potential is poor for open 4f shells, so it melted Y in place of Sm, and only the DFT relaxation tells the two apart. There Sm is trivalent, with its 4f electrons held in the core, so their levels are left out of the gap.", "check_against_measurements": "This method missed its check: for six elements, differences between mean shifts were 0.32 V off, where 0.25 was allowed and predicting no change gives 0.44. That supports a large change's direction, and not its size. The other quantities are unchecked. No measured shift was compared for Sm.", "limits": "There is no silicon channel, gate metal or fixed charge, and the layer was put at the interface by hand. The potentials have no explicit long-range electrostatics. PET-MAD's energies favour large dipoles more than r²SCAN's do, so it probably exaggerates differences between layers. The slab's free faces can set its gap. The melt's height is fixed by an assumed volume for each oxide, which the added thickness mostly repeats.", "note": "This is one small glass. Its step scatters from glass to glass by 0.6 to 1.2 V, depending on the layer, so only the mean of many is a prediction. A state's shares are as our DFT code divides it among the atoms, and another division would give other shares.", "caution": "Some of these results are doubtful; see the notes after them.", "zero_of_the_shifts": "The blank only adds HfO₂ to HfO₂, which should shift nothing, yet its vacuum step lies 0.26 ± 0.05 V from that of the stack with no layer, for an unknown cause. So the zero of these shifts is unsure by about that much, and those from the blank were mostly more negative than the measured ones.", "threshold_shift_of_all_cells_V": {"mean": -0.436, "standard_error": 0.072, "cells": 128, "mean_from_the_stack_with_no_layer": -0.172}, "r2SCAN": {"vacuum_step_hafnia_less_silica_eV": -1.092, "slab_gap_eV": 4.258, "highest_filled_state_shares": {"Si": 0.03, "O": 0.95, "Hf": 0.0, "Mg": 0.02, "Sm": 0.0}, "lowest_empty_state_shares": {"Si": 0.0, "O": 0.39, "Hf": 0.61, "Mg": 0.0, "Sm": 0.0}, "threshold_shift_V": -0.99, "largest_force_left_eV_per_angstrom": 0.112, "dopants": {"Mg": {"effective_coordination_number": 4.23, "oxygen_bond_angstrom": 2.022, "share_of_its_oxygens_on_Si": 0.71, "share_of_its_oxygens_on_Hf": 0.36}, "Sm": {"effective_coordination_number": 5.58, "oxygen_bond_angstrom": 2.316, "share_of_its_oxygens_on_Si": 0.69, "share_of_its_oxygens_on_Hf": 0.44}}, "Si_O_Si_bridges": 40, "oxygens_on_one_Si": 17, "O_O_bonds": 0}, "structure_from_the_learned_potentials": {"cell_angstrom": [10.5, 10.5, 29.0], "elements": "Si Si Si O O Si O Si O O O O O Si O Si O Si O O O Si O O Si O O O O O Si Si Si O Si Si O Si O O O O Si O Si O O O O O Si Si O O O Si Si O O O Si O O Si O O O O O O O O Hf O O O Hf O O O O O O O O O O O Hf Hf O O O O Hf O Hf Hf Hf Hf Hf O O O O Hf O Hf O Hf Hf O O O O Hf O O Hf O Hf Hf Hf O O Hf Hf O Hf Hf O O O O Hf O O O O O O O O O O O Mg O O Sm O O Sm Mg O Sm Sm O O Mg Mg O", "tags": "100000100111101010100010000011111100110000011010001111111110111101101000122212212212222111111221112121211212122211211122211221112212212111221221111111111111111111", "positions_angstrom": [[3.032, 6.197, 11.659], [4.351, 6.326, 8.988], [2.448, 8.462, 8.14], [2.838, 4.144, 6.3], [7.627, 9.33, 5.442], [5.653, 1.527, 7.889], [5.383, 0.483, 9.078], [7.677, 0.293, 6.136], [6.146, 0.677, 6.57], [10.224, 2.455, 12.887], [7.191, 5.551, 12.061], [4.156, 6.584, 10.547], [2.14, 7.482, 12.082], [7.079, 5.138, 6.242], [6.972, 9.859, 11.389], [1.261, 4.443, 6.549], [2.231, 2.184, 13.26], [0.442, 7.311, 6.49], [3.787, 9.488, 11.052], [1.574, 8.473, 6.756], [0.241, 3.421, 5.748], [9.214, 2.897, 6.065], [7.673, 1.802, 12.147], [8.537, 1.519, 5.406], [8.112, 7.9, 6.072], [5.745, 7.101, 8.83], [7.882, 7.853, 7.693], [10.353, 6.924, 7.941], [0.913, 2.956, 10.651], [1.395, 0.434, 11.714], [0.119, 7.161, 9.547], [8.195, 0.497, 11.338], [8.476, 6.674, 11.651], [2.414, 4.918, 10.783], [7.291, 6.694, 8.682], [4.309, 4.074, 6.978], [0.369, 8.543, 13.804], [6.847, 9.025, 12.816], [3.362, 9.729, 8.488], [4.557, 2.524, 7.29], [8.149, 4.062, 5.68], [8.451, 0.153, 7.554], [8.473, 1.536, 8.422], [9.797, 7.829, 10.801], [4.058, 10.454, 9.744], [7.405, 5.312, 7.834], [1.399, 8.222, 9.414], [3.285, 7.091, 8.054], [7.002, 2.208, 8.492], [9.685, 7.836, 5.638], [1.163, 9.014, 15.123], [1.038, 2.09, 12.072], [8.043, 6.509, 10.053], [1.258, 0.184, 14.933], [9.381, 10.372, 12.238], [7.801, 4.339, 15.616], [3.047, 0.25, 11.823], [8.834, 1.037, 9.922], [8.028, 3.216, 14.466], [4.376, 4.826, 8.413], [2.6, 1.04, 14.435], [5.546, 8.138, 13.163], [3.427, 10.49, 13.388], [1.173, 4.409, 9.857], [0.984, 4.418, 8.169], [3.518, 1.277, 10.623], [2.675, 8.386, 15.285], [9.368, 2.627, 7.662], [8.064, 7.879, 12.762], [7.318, 6.586, 5.508], [1.026, 5.926, 5.912], [5.529, 4.662, 6.052], [1.402, 9.911, 19.427], [3.772, 6.448, 21.772], [6.259, 1.202, 23.531], [3.772, 9.948, 21.774], [6.326, 2.97, 19.417], [6.302, 6.449, 21.574], [1.054, 6.444, 21.595], [3.468, 1.462, 15.684], [6.258, 4.7, 23.528], [3.46, 1.195, 23.592], [2.722, 9.94, 17.65], [8.699, 8.196, 23.594], [1.014, 4.695, 23.551], [6.259, 8.205, 23.524], [9.029, 2.942, 21.78], [2.479, 8.139, 19.356], [6.284, 10.138, 19.443], [3.455, 8.095, 17.262], [7.886, 9.555, 18.332], [10.062, 2.917, 18.001], [5.218, 8.215, 16.387], [6.301, 9.956, 21.57], [2.311, 6.446, 23.175], [9.191, 5.182, 15.932], [1.292, 6.468, 19.446], [9.091, 4.796, 18.188], [10.146, 1.193, 22.075], [9.185, 1.068, 18.141], [7.552, 9.947, 23.159], [5.539, 8.229, 19.796], [1.056, 9.947, 21.594], [5.103, 1.259, 19.984], [2.372, 4.713, 19.769], [2.311, 2.944, 23.174], [7.603, 4.563, 19.613], [10.144, 4.693, 22.077], [7.883, 6.701, 18.254], [7.552, 6.446, 23.162], [2.311, 9.946, 23.175], [9.028, 9.944, 21.778], [10.388, 8.18, 19.858], [2.394, 1.213, 19.438], [6.304, 2.945, 21.572], [1.136, 2.938, 19.43], [10.351, 4.669, 19.91], [7.594, 1.413, 19.304], [7.552, 2.943, 23.161], [3.459, 8.196, 23.591], [4.89, 4.698, 22.055], [3.708, 4.639, 18.283], [6.352, 6.306, 19.484], [1.056, 2.94, 21.592], [3.774, 2.947, 21.776], [9.41, 8.188, 17.823], [3.644, 1.34, 17.753], [2.415, 3.103, 17.777], [4.889, 8.2, 22.053], [4.891, 1.198, 22.055], [5.377, 0.138, 17.708], [1.015, 8.197, 23.552], [8.698, 4.693, 23.592], [10.475, 10.022, 18.005], [10.145, 8.196, 22.077], [5.045, 4.672, 19.959], [10.402, 1.202, 19.946], [8.521, 0.788, 16.257], [1.015, 1.197, 23.552], [8.701, 1.192, 23.593], [8.121, 8.033, 16.065], [9.029, 6.445, 21.782], [3.458, 4.697, 23.59], [10.408, 6.37, 17.99], [3.875, 5.917, 13.027], [0.134, 5.618, 10.113], [3.576, 8.004, 13.482], [6.754, 5.486, 15.034], [4.957, 2.98, 17.941], [8.461, 3.83, 12.406], [5.229, 6.033, 17.849], [9.554, 5.836, 12.61], [9.432, 7.021, 14.597], [5.8, 6.082, 13.283], [0.254, 8.259, 16.23], [6.772, 9.808, 16.186], [8.874, 1.094, 14.111], [7.506, 3.805, 17.128], [2.615, 6.261, 17.635], [0.389, 9.008, 11.918], [6.545, 6.765, 16.53], [7.174, 10.068, 14.028]]}, "structure_after_r2SCAN": {"cell_angstrom": [10.5, 10.5, 29.0], "elements": "Si Si Si O O Si O Si O O O O O Si O Si O Si O O O Si O O Si O O O O O Si Si Si O Si Si O Si O O O O Si O Si O O O O O Si Si O O O Si Si O O O Si O O Si O O O O O O O O Hf O O O Hf O O O O O O O O O O O Hf Hf O O O O Hf O Hf Hf Hf Hf Hf O O O O Hf O Hf O Hf Hf O O O O Hf O O Hf O Hf Hf Hf O O Hf Hf O Hf Hf O O O O Hf O O O O O O O O O O O Mg O O Sm O O Sm Mg O Sm Sm O O Mg Mg O", "tags": "100000100111101010100010000011111100110000011010001111111110111101101000122212212212222111111221112121211212122211211122211221112212212111221221111111111111111111", "positions_angstrom": [[2.889, 6.313, 11.62], [4.351, 6.326, 8.988], [2.448, 8.462, 8.14], [2.838, 4.144, 6.3], [7.627, 9.33, 5.442], [5.653, 1.527, 7.889], [5.34, 0.53, 9.1], [7.677, 0.293, 6.136], [6.146, 0.677, 6.57], [9.993, 2.68, 12.693], [6.924, 5.848, 12.001], [4.083, 6.614, 10.537], [1.988, 7.612, 11.96], [7.079, 5.138, 6.242], [6.831, 9.919, 11.192], [1.261, 4.443, 6.549], [1.984, 2.43, 13.123], [0.442, 7.311, 6.49], [3.656, 9.636, 11.07], [1.574, 8.473, 6.756], [0.241, 3.421, 5.748], [9.214, 2.897, 6.065], [7.442, 1.876, 11.954], [8.537, 1.519, 5.406], [8.112, 7.9, 6.072], [5.745, 7.101, 8.83], [7.882, 7.853, 7.693], [10.353, 6.924, 7.941], [0.79, 3.036, 10.504], [1.218, 0.6, 11.611], [0.07, 7.244, 9.534], [8.048, 0.558, 11.246], [8.295, 6.85, 11.608], [2.335, 4.968, 10.801], [7.291, 6.694, 8.682], [4.309, 4.074, 6.978], [0.232, 8.689, 13.67], [6.622, 9.191, 12.666], [3.362, 9.729, 8.488], [4.557, 2.524, 7.29], [8.149, 4.062, 5.68], [8.451, 0.153, 7.554], [8.473, 1.536, 8.422], [9.651, 7.979, 10.678], [3.981, 10.536, 9.73], [7.405, 5.312, 7.834], [1.369, 8.274, 9.387], [3.285, 7.091, 8.054], [7.002, 2.208, 8.492], [9.685, 7.836, 5.638], [0.855, 9.304, 15.008], [0.821, 2.25, 11.942], [8.05, 6.422, 10.026], [0.913, 0.469, 14.738], [9.214, 10.476, 12.188], [7.331, 4.52, 15.475], [2.866, 0.422, 11.744], [8.851, 1.067, 9.903], [7.638, 3.47, 14.269], [4.376, 4.826, 8.413], [2.296, 1.307, 14.312], [5.315, 8.334, 13.072], [3.185, 10.748, 13.334], [1.115, 4.501, 9.828], [0.984, 4.418, 8.169], [3.378, 1.392, 10.51], [2.345, 8.691, 15.255], [9.368, 2.627, 7.662], [7.878, 8.087, 12.667], [7.318, 6.586, 5.508], [1.026, 5.926, 5.912], [5.529, 4.662, 6.052], [0.88, 10.286, 19.238], [3.201, 6.856, 21.545], [5.688, 1.61, 23.304], [3.201, 10.356, 21.546], [5.794, 3.38, 19.166], [5.73, 6.856, 21.347], [0.483, 6.852, 21.368], [3.088, 1.761, 15.586], [5.687, 5.108, 23.301], [2.888, 1.602, 23.365], [2.273, 10.28, 17.568], [8.128, 8.604, 23.367], [0.442, 5.103, 23.324], [5.688, 8.613, 23.297], [8.457, 3.349, 21.552], [1.936, 8.5, 19.262], [5.754, 10.538, 19.226], [3.107, 8.433, 17.255], [7.363, 9.926, 18.166], [9.548, 3.304, 17.842], [4.776, 8.53, 16.182], [5.73, 10.363, 21.343], [1.74, 6.853, 22.948], [8.711, 5.354, 15.846], [0.734, 6.852, 19.23], [8.554, 5.17, 18.02], [9.575, 1.601, 21.847], [8.645, 1.468, 18.008], [6.981, 10.354, 22.932], [4.923, 8.629, 19.516], [0.484, 10.354, 21.366], [4.508, 1.666, 19.719], [1.815, 5.095, 19.55], [1.739, 3.352, 22.947], [7.035, 4.973, 19.415], [9.572, 5.101, 21.85], [7.334, 7.085, 18.062], [6.98, 6.854, 22.934], [1.739, 10.353, 22.948], [8.457, 10.352, 21.55], [9.832, 8.564, 19.638], [1.831, 1.607, 19.283], [5.732, 3.352, 21.344], [0.605, 3.322, 19.224], [9.8, 5.094, 19.7], [7.029, 1.793, 19.147], [6.98, 3.35, 22.933], [2.888, 8.603, 23.364], [4.319, 5.106, 21.828], [3.142, 5.022, 18.059], [5.789, 6.703, 19.265], [0.485, 3.348, 21.365], [3.203, 3.355, 21.548], [8.899, 8.602, 17.634], [3.157, 1.707, 17.673], [1.884, 3.459, 17.58], [4.318, 8.607, 21.826], [4.32, 1.606, 21.827], [4.859, 0.491, 17.514], [0.444, 8.605, 23.324], [8.126, 5.1, 23.365], [9.954, 10.437, 17.836], [9.573, 8.604, 21.85], [4.481, 5.072, 19.725], [9.851, 1.603, 19.76], [8.054, 1.158, 16.139], [0.444, 1.605, 23.324], [8.13, 1.6, 23.366], [7.698, 8.344, 15.867], [8.458, 6.853, 21.555], [2.887, 5.105, 23.362], [9.856, 6.758, 17.744], [3.637, 6.082, 13.046], [0.102, 5.717, 10.116], [3.306, 8.145, 13.488], [6.296, 5.69, 14.957], [4.424, 3.396, 17.711], [8.135, 3.988, 12.11], [4.655, 6.458, 17.634], [9.34, 5.997, 12.541], [9.183, 7.204, 14.543], [5.535, 6.296, 13.205], [-0.172, 8.714, 16.094], [6.262, 10.183, 15.925], [8.702, 1.309, 14.028], [7.0, 3.998, 16.998], [2.072, 6.682, 17.463], [0.214, 9.165, 11.812], [6.098, 7.094, 16.33], [6.903, 10.332, 13.78]]}, "notes_on_the_results": {"known_limit": "Where our DFT code holds a lanthanide's 4f shell in the core, it uses pslibrary's PAW files with an added f projector. That projector was set by agreement with VASP, so a repeat in VASP isn't wholly independent. "}, "run_times": ["melt and quench of 2 cells with the learned potential PET-MAD, 64 runs (162 atoms): 2,073 to 5,385 s each on 4 vCPUs (AMD EPYC, Intel Xeon).", "r²SCAN relaxation in our DFT code, 128 runs (162 atoms): 126 to 837 s each on 16 vCPUs (AMD EPYC, Intel Xeon).", "HSE06 single point in our DFT code, 4 runs (162 atoms): 454 to 574 s each on 16 vCPUs (AMD EPYC)."]}